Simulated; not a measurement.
{"formula": "Sc2BiP", "space_group": "P6_3/mmc", "property": "band gap", "method": {"name": "HSE06, without phonons or spin–orbit coupling, but for the values that name the coupling", "program": "dft", "known_error": "In our tests HSE06 closed several narrow gaps, of up to 0.3 eV, and an optical one of 0.75 eV. A zero can also be false where the real crystal has a lower symmetry."}, "structure": {"cell": {"a": 3.927, "c": 13.556}, "sites": [["Sc", "4f", "1/3", "2/3", 0.6053], ["Bi", "2c", "1/3", "2/3", 0.25], ["P", "2a", 0, 0, 0]], "relaxed_in": "r²SCAN", "starting_structure": "a calculated one, made by putting other elements into a structure from the Materials Project or the Crystallography Open Database and relaxing it with the learned potential PET-OMat"}, "values": {"band_gap_eV": 0.0, "band_gap_with_spin_orbit_eV": 0.0}, "ground_state": {"method": "r²SCAN", "program": "dft", "energy_above_hull_meV_per_atom": 31, "band_gap_eV": 0.0, "band_gap_with_spin_orbit_eV": 0.0, "magnetic_order": "none"}, "notes_on_the_results": {"notes": ["When HSE06 is made self-consistent with spin–orbit coupling, there is still no gap."]}, "run_times": {"this_property": ["HSE06 single point with band energies (8 atoms, 98 k-points, bands at 4 k-points): 22 s on 16 vCPUs (Intel Xeon).", "r²SCAN+SOC single point with band energies (8 atoms, 243 k-points, with a search for the band edges over many further k-points): 8 s on 16 vCPUs (AMD EPYC).", "HSE06+SOC single point with band energies (8 atoms, 98 k-points, bands at 3 k-points): 2.3 min on 16 vCPUs (AMD EPYC).", "Together these used 44 vCPU-minutes."]}}